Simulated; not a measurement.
{"formula": "In7Sn5", "space_group": "Pmm2", "property": "optical response and colour of a metal", "method": {"name": "r²SCAN", "program": "dft", "known_error": "In our tests on 21 metals, its reflectance near 633 nm missed the measured one by 4 percentage points in the median, but by 19 to 28 in copper, TiN and AuAl₂, and in an earlier test by 38 in VN."}, "notes": ["The spectrum is that of independent particles, without local fields or spin–orbit coupling. The free electrons' damping isn't calculated, but taken as 0.1 eV. The transitions between bands are smeared by 0.1 eV, and their lifetimes, which would smooth peaks and dips, are left out.", "A reflectance is a flat surface's at normal incidence, and the colour is that of its mirror reflection in daylight. They and ε are means over polarisations. The film is free-standing and has that mean ε, and the sunlight is AM1.5G. The sphere is far smaller than the wavelength, and a value for a range is a mean over photon energy.", "The lowest plasmon is taken as the first energy at which ε₁ rises through zero with an ε₂ under 2, or under 5 if that zero is sharp. The strongest peak of energy loss can lie far higher. Over 8 eV ε₁ often grazes zero, so the plasmon can be many eV wide, and another zero could have counted. Its energy hasn't been tested against measurement.", "The remaining notes are on the crystal's structure and ground state.", "r²SCAN puts grey tin, the reference for Sn, about 0.1 eV per atom too far below white tin, the metal (against the real difference in Mehl et al., arXiv:2010.07168). So a metal's formation energy can be about 0.1 eV too high for each Sn atom, as our fit to measured intermetallics also finds, with a wide scatter. That changes its energy above the hull only where elemental Sn is a competing phase."], "structure": {"cell": {"a": 3.186, "b": 9.627, "c": 10.521}, "sites": [["In", "1a", 0, 0, 0], ["In", "1a", 0, 0, 0.5], ["In", "1d", 0.5, 0.5, 0.2553], ["In", "2g", 0, 0.3334, 0.5043], ["In", "2h", 0.5, 0.1675, 0.7496], ["Sn", "1d", 0.5, 0.5, 0.7566], ["Sn", "2g", 0, 0.3325, 1.0025], ["Sn", "2h", 0.5, 0.1668, 0.254]], "relaxed_in": "r²SCAN", "starting_structure": "a calculated one from the Alexandria database"}, "values": {"unscreened_plasma_energy_of_free_electrons_eV": 7.64, "least_unscreened_plasma_energy_over_polarisations_eV": 7.25, "polarisation_of_plasmon_and_onset": "none, as they are those of the mean ε", "lowest_plasmon_eV": 11.93, "interband_onset_eV": null, "reflectance_percent": {"450 nm": 88, "550 nm": 88, "633 nm": 87, "650 nm": 87}, "permittivity_at_633_nm": {"ε1": -42, "ε2": 22}, "interband_ε2": {"0.5 eV": 204, "0.75 eV": 95, "1 eV": 54, "1.25 eV": 46, "1.5 eV": 39, "2 eV": 20, "3 eV": 6.1, "5 eV": 1.2}, "plasmonic_quality_−ε1/ε2_at_633_nm": 1.9, "colour_CIELAB": {"L*": 95, "a*": 0, "b*": 0, "C*": 0}, "sunlight_absorbed_by_an_opaque_piece_percent": 12, "daylight_through_a_10_nm_film_percent": 12, "width_of_hyperbolic_range_eV": 0.0, "absorption_of_a_small_sphere_in_water_um2_per_um3": {"400 to 700 nm": 4.1, "700 to 1350 nm": 1.2}, "mean_interband_ε2_from_800_to_2500_nm": 74}, "ground_state": {"method": "r²SCAN", "program": "dft", "energy_above_hull_meV_per_atom": 109, "magnetic_order": "none"}, "notes_on_the_results": {"notes": ["The free electrons' plasma energy is 7.64 eV (7.8 along a, 7.9 along b and 7.2 along c). With the transitions between bands, the lowest plasmon lies at 11.93 eV, where the mean ε₁ rises through zero and ε₂, with the free electrons' part, is 0.14.", "The mean ε₂ of the transitions between bands is already over 1 at 0.3 eV, the lowest energy that is looked at, so no onset is given. A clear window, in which it stays under 1 just above the plasmon, is looked for only where the plasmon lies under 5 eV.", "The absorption of a small sphere of it in water has no strong, clear peak between 0.5 and 5 eV, but rises to 60 μm² per μm³ by 5 eV. The sphere's plasmon needs ε₁ near −3.5 and a small ε₂."]}, "run_times": {"this_property": ["r²SCAN single point with independent-particle optics (12 atoms, 180 k-points, 90-point k-mesh for the optics, 173 bands, k·p interpolation between the k-points): 2.6 min on 4 vCPUs (AMD EPYC)."]}}